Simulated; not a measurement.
{"formula": "Ti2NbIr", "space_group": "Ama2", "property": "electric field gradients and quadrupole couplings", "method": {"name": "r²SCAN", "program": "dft", "known_error": "These runs use the DFT code's usual PAW data, as the ground state did."}, "notes": ["The gradients are for atoms at rest. Vzz is the tensor's principal value of largest size. A coupling is the size of eQVzz/h, for the isotope's tabulated quadrupole moment Q (Stone, IAEA, INDC(NDS)-0833, 2021). A site's number counts its element's sites in the structure's order.", "Spin–orbit coupling is left out, which can move the gradients at and beside Ir. In our tests it moved some heavy elements' by next to nothing, and Bi's in Bi₂Se₃ by over half.", "The gradients are those of the magnetic state, whose order, uneven filling of the orbitals or slight distortion can give a site a gradient or an asymmetry that the structure's symmetry forbids. Where it makes a site's atoms differ, the largest is given. An NQR line leaves out the hyperfine field of that order, which would split it."], "caution": "Some of these results are doubtful; see the notes after them.", "structure": {"cell": {"a": 5.097, "b": 7.109, "c": 7.092}, "sites": [["Ti", "4a", 0, 0, 0], ["Ti", "4b", 0.25, 0.1233, 0.3705], ["Nb", "4b", 0.25, 0.3725, 0.1201], ["Ir", "4b", 0.25, 0.2479, 0.7466]], "relaxed_in": "r²SCAN", "starting_structure": "a calculated one from the Open Quantum Materials Database"}, "values": {"sites": {"Ti1": {"Vzz_1e21_V_per_m2": 4.29, "asymmetry": 0.01, "isotope": "49Ti", "quadrupole_coupling_size_MHz": 25.6, "highest_NQR_line_MHz": 5.49}, "Ti2": {"Vzz_1e21_V_per_m2": 3.01, "asymmetry": 0.08, "isotope": "49Ti", "quadrupole_coupling_size_MHz": 18.0, "highest_NQR_line_MHz": 3.85}, "Nb": {"Vzz_1e21_V_per_m2": 17.3, "asymmetry": 0.01, "isotope": "93Nb", "quadrupole_coupling_size_MHz": 134, "highest_NQR_line_MHz": 22.3}, "Ir": {"Vzz_1e21_V_per_m2": 2.92, "asymmetry": 0.93, "Vzz_axis": "at 55° to its shortest bond (to Nb)", "isotope": "191Ir", "quadrupole_coupling_size_MHz": 57.6, "highest_NQR_line_MHz": 32.6}}}, "ground_state": {"method": "r²SCAN", "program": "dft", "energy_above_hull_meV_per_atom": 0, "magnetic_order": "antiferromagnetic", "kind_of_order_is_decided_in_this_method": false}, "notes_on_the_results": {"notes": ["By Löwdin's projections in the DFT code, Ir's d orbitals hold 7.90 electrons, and dxy + dx²−y² − (dxz + dyz)/2 − dz² is −0.02, with z along the axis of Vzz. These counts move charge from anions to cations, so they compare only between sites with like neighbours, and to about 0.03 electron. A positive imbalance makes Vzz more positive, but uneven p orbitals, which aren't counted, often outweigh it.", "The gradient at Ir is less sure than the known error says.", "At Ti1, Ti2 and Nb, a coarser mesh of k-points may change the gradient by up to a quarter, or by 0.04 × 10²¹ V/m² where it is small.", "Where the asymmetry is near 1, Vzz's sign and axis say little.", "The remaining notes are on the crystal's structure and ground state.", "Learned potentials relaxed some other structures of this formula and put them higher, and DFT didn't calculate them, so one may still be lower.", "The magnetic order is undecided, since the lowest states are too close to rank with confidence. DFT often gives a metal weak moments that the real one lacks, so this one's may not be real."]}, "run_times": {"this_property": ["r²SCAN single point with electric field gradients (16 atoms, 756 k-points, spin-polarised): 76 s on 16 vCPUs (Intel Xeon).", "r²SCAN single point with electric field gradients on a coarser k-mesh as a check (16 atoms, 350 k-points, spin-polarised): 1.7 min on 16 vCPUs (Intel Xeon).", "r²SCAN single point (16 atoms, 350 k-points, spin-polarised): 70 s on 16 vCPUs (AMD EPYC).", "Together these used 66 vCPU-minutes."]}}